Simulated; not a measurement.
{"formula": "NdAgPb", "space_group": "P6_3mc", "property": "Bader charges", "method": {"name": "r²SCAN, with Bader's analysis of the density", "program": "our DFT code", "known_error": "In our tests on ten compounds of lanthanides with 4f in the core, our DFT code's charge on the lanthanide was 0.03 to 0.08 e higher than VASP's, and no other element's differed by more."}, "notes": ["A Bader charge is not an oxidation state: in a salt it's usually smaller, and in an alloy it also counts how the atoms share the space.", "Our own script averages the atoms' charges, and gives any maximum of the density on a bond between two like atoms of a non-metal or metalloid to those atoms.", "Electrons between the atoms, as in an electride, count as an atom's unless the density has a maximum there.", "The values leave out spin–orbit coupling.", "The remaining notes are on the crystal's structure and ground state.", "Nd is calculated as trivalent, with its 4f electrons held in the core, so their moment and levels are left out. Its PAW file is pslibrary's, regenerated with an added f projector that was set by agreement with VASP.", "The ground state's values with spin–orbit coupling are our DFT code's without it, plus the changes that VASP finds in r²SCAN, since our DFT code can't add it with our PAW files that hold 4f electrons in the core."], "structure": {"cell": {"a": 4.853, "c": 7.733}, "sites": [["Nd", "2a", 0, 0, 0], ["Ag", "2b", "1/3", "2/3", 0.1899], ["Pb", "2b", "1/3", "2/3", 0.7815]], "relaxed_in": "r²SCAN", "starting_structure": "a calculated one from the Materials Project"}, "values": {"mean_charges_e": {"Nd": 1.48, "Ag": -0.63, "Pb": -0.85}, "mean_basin_volumes_Å3": {"Nd": 22.2, "Ag": 24.5, "Pb": 32.2}}, "ground_state": {"method": "r²SCAN", "program": "our DFT code", "energy_above_hull_meV_per_atom": 0, "magnetic_order_without_4f_moments": "none"}, "run_times": {"this_property": ["Our DFT code, r²SCAN single point with Bader charges (6 atoms, 700 k-points): 24 s on 4 vCPUs (AMD EPYC)."]}}